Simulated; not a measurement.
{"formula": "AgHg3F7", "space_group": "C2/m", "property": "relaxed structure and formation energy", "method": {"name": "r²SCAN", "program": "our DFT code", "known_error": "On oxides and halides in our tests, it missed measured formation enthalpies by 0.07 eV per atom and volumes by 1% on average. Its competing phases and elements may have used any of our builds. Put on one zero, their energies agreed within 0.13 meV per atom in nine of ten, but about one magnetic run in fifty ended in another state."}, "notes": ["A learned potential took the relaxation's first steps, and DFT finished it. No distortion of lower symmetry was looked for, except any that an order of spins or orbitals brings, so the crystal may be unstable against one.", "The values with spin–orbit coupling rest on a further run, with no atom moved. All the others leave it out. In our tests on six compounds, our DFT code and VASP differed by 0.01 eV per atom on average in the coupling's effect on the formation energy.", "The hull is built from a list of measured and predicted phases of these elements, in the same method. Most of those were relaxed by a learned potential and then loosely by DFT, which in a few left the potential's cell as it was.", "In our tests the cohesive energies of 22 transition metals missed by 0.4 eV per atom on average, and a compound carries its elements' errors in proportion.", "A label such as Hg1 counts that element's sites, in the structure's order.", "The formation energy is relative to fcc Ag, solid Hg and F₂ molecules.", "Our list of phases has no other structure of this formula, so none was compared.", "r²SCAN puts Cu's and Ag's filled d levels too high, so such a compound's gap is typically 1 to 2 eV too narrow, and can close."], "caution": "Some of these results are doubtful; see the notes after them.", "values": {"formation_energy_eV_per_atom": -1.48, "energy_above_hull_meV_per_atom": 51, "cohesive_energy_eV_per_atom": 2.43, "band_gap_eV": 0.25, "gap_is_direct": false, "least_direct_gap_eV": 0.31, "density_g_per_cm3": 8.13, "volume_Å3_per_atom": 15.64, "magnetic_order": "none", "formation_energy_with_spin_orbit_eV_per_atom": -1.462, "band_gap_with_spin_orbit_eV": 0.2, "least_direct_gap_with_spin_orbit_eV": 0.24, "dimensions_of_bonding": 3, "is_polar": false, "nearest_neighbours_Å": {"Hg–F": 2.21, "Ag–F": 2.31}, "neighbours": {"Ag": "6 F (2 at 2.31 and 4 at 2.63 Å, the nearest two 180° apart)", "Hg1": "6 F (4 at 2.29 and 2 at 2.35 Å)", "Hg2": "7 F at 2.21 to 2.39 Å", "F1": "2 Hg at 2.21 Å (180° apart)", "F2": "1 Ag at 2.31 Å and 3 Hg (1 at 2.35 and 2 at 2.36 Å)", "F3": "3 Hg (1 at 2.29, 1 at 2.38 and 1 at 2.39 Å) and 1 Ag at 2.63 Å"}, "shortest_distances_of_other_pairs_Å": {"Hg–Hg": 3.73, "Ag–Hg": 3.84}, "lowest_mixture_of_other_formulas": [{"formula": "HgF2", "space_group": "Fm-3m", "share_of_atoms": 0.818, "formation_energy_eV_per_atom": -1.614, "structure_is_from": "the Materials Project"}, {"formula": "AgF", "space_group": "P6_3/mmc", "share_of_atoms": 0.182, "formation_energy_eV_per_atom": -1.159, "structure_is_from": "our own calculations"}], "energy_above_that_mixture_meV_per_atom": 51}, "structure": {"cell": {"a": 7.677, "b": 8.192, "c": 6.447, "beta": 121.92}, "sites": [["Ag", "2a", 0, 0, 0], ["Hg", "2b", 0, 0.5, 0], ["Hg", "4h", 0, 0.2701, 0.5], ["F", "2c", 0, 0, 0.5], ["F", "4i", 0.3545, 0, 0.2427], ["F", "8j", 0.1384, 0.2751, 0.2457]], "relaxed_in": "r²SCAN", "before_relaxation": {"source": "a calculated one from the Alexandria database", "space_group": "C2/m", "cell": {"a": 7.871, "b": 8.314, "c": 6.61, "beta": 122.34}, "sites": [["Ag", "2a", 0, 0, 0], ["Hg", "2b", 0, 0.5, 0], ["Hg", "4h", 0, 0.2705, 0.5], ["F", "2c", 0, 0, 0.5], ["F", "4i", 0.3513, 0, 0.2381], ["F", "8j", 0.1349, 0.2758, 0.248]]}}, "notes_on_the_results": {"notes": ["With a gap as narrow as this crystal's, r²SCAN can put the wrong valley lowest, as it does in Ge.", "Through its 6 F, Ag shares edges with 6 Hg, and corners with 6 Hg. Through its 6 F, Hg1 shares edges with 2 Ag and 4 Hg, and corners with 2 Ag and 4 Hg (Hg–F–Hg 123°). Through its 7 F, Hg2 shares edges with 2 Ag and 5 Hg, and corners with 2 Ag and 3 Hg.", "The AgF in the mixture lies 20 meV per atom below a measured form, which is in space group Fm-3m (COD 9008598).", "The relaxed crystal is itself among the listed phases, one from Alexandria.", "No moments survive from a start with parallel spins.", "The band gap is indirect, from the zone-boundary point k = (0, 0, 0.5) to Γ. The least direct gap lies at Γ. Here k is in the reciprocal axes of the conventional cell.", "Spin–orbit coupling changes the gap by at most a third, and on average narrows the direct gaps by under a third of the least one, so the bands are taken not to be inverted by it."]}, "run_times": {"relaxation_and_ground_state": ["The learned potential PET-MAD, first guess at the structure, which DFT may not use (11 atoms): 14 s on 4 vCPUs (Intel Xeon).", "Our DFT code, r²SCAN single point, 5 runs (11 atoms): from 9 s (75 k-points, light settings) to 36 s (256 k-points) on 4 vCPUs (Intel Xeon), summing to 95 s.", "Our DFT code, r²SCAN relaxation, 2 runs (11 atoms): 7 s (245 k-points, 2 steps) and 16 s (5×5×5 k-mesh, 7 steps) on 16 vCPUs (Intel Xeon).", "Our DFT code, r²SCAN single point with band energies (11 atoms, 128 k-points, bands at 222 k-points): 6 s on 16 vCPUs (AMD EPYC).", "Our DFT code, r²SCAN single point with band energies, 2 runs (11 atoms, 128 k-points): 15 s (bands at 11 k-points) and 18 s (bands at 21 k-points) on 4 vCPUs (Intel Xeon).", "Our DFT code, r²SCAN+SOC single point with band energies, 2 runs (11 atoms, 75 k-points): 18 s (bands at 12 k-points) and 20 s (with a search for the band edges over many further k-points) on 16 vCPUs (Intel Xeon).", "Together these used 27 vCPU-minutes."]}}